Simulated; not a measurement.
{"formula": "Th3N4", "space_group": "R-3m", "property": "relaxed structure and ground state", "method": {"name": "vdW-DF2", "program": "VASP 6.6.1", "in_general": "The crystal is relaxed with density functional theory in VASP, a plane-wave PAW code, using vdW-DF2, a nonlocal van der Waals functional, with spin. DFT starts from a learned potential's guess (PET-MAD or PET-OMat) where that lies near the starting structure, and from the starting structure too where the guess goes far. A few collinear magnetic orders are tried wherever a moment survives, and the relaxation keeps the starting symmetry unless such an order lowers it. All this is at 0 K, for perfectly ordered crystals, without zero-point energy, spin–orbit coupling or a Hubbard U. VASP gives the energies, forces and stresses, and our own optimiser moves the atoms and the cell, with the stress corrected for the finite cutoff."}, "notes": ["Thorium has no stable isotope, so this crystal is radioactive."], "structure": {"cell": {"a": 3.945, "c": 28.468}, "sites": [["Th", "3a", 0, 0, 0], ["Th", "6c", 0, 0, 0.2216], ["N", "6c", 0, 0, 0.1323], ["N", "6c", 0, 0, 0.3769]], "relaxed_in": "vdW-DF2", "starting_structure": "a measured one from the Crystallography Open Database", "before_relaxation": {"space_group": "R-3m", "cell": {"a": 3.875, "c": 27.39}, "sites": [["Th", "3a", 0, 0, 0], ["Th", "6c", 0, 0, 0.2221], ["N", "6c", 0, 0, 0.132], ["N", "6c", 0, 0, 0.3766]]}}, "values": {"volume_Å3_per_atom": 18.27, "density_g_per_cm3": 9.77, "formation_energy_eV_per_atom": -1.766, "band_gap_eV": 1.68, "least_direct_gap_eV": 2.11, "magnetic_order": "none"}, "measured": ["Measured at an unlisted temperature: a = 3.875 Å and c = 27.390 Å (Bowman and Arnold, Acta Crystallographica B 27, 243, 1971; COD 2107066). The relaxed volume is 7.7% larger. In the measured cell, the relaxed fractional coordinates put every atom within 0.02 Å of its measured place."], "notes_on_the_results": {"notes": ["Relaxed Th₃N₄: space group R-3m, 7 atoms in the primitive cell, 18.27 Å³ per atom, 9.77 g/cm³", "Neighbours: Th1 has 6 N at 2.59 Å and 12 Th (6 at 3.91 and 6 at 3.94 Å) [ThN₆ octahedron, angles 81 to 99°]. Th2 has 7 N (3 at 2.35, 1 at 2.54 and 3 at 2.99 Å) and 12 Th (3 at 3.87, 3 at 3.91 and 6 at 3.94 Å). N1 has 4 Th (3 at 2.35 and 1 at 2.54 Å). N2 has 6 Th (3 at 2.59 and 3 at 2.99 Å).", "Formation energy: −1.766 eV per atom, from fcc Th (space group Fm-3m) and N₂ molecules.", "Magnetism: no moments survive from a start with parallel spins.", "Band gap (vdW-DF2): 1.68 eV, indirect, from a point near k = (0.31, 0.35, 0.81) to the zone-boundary point k = (0, 0.5, 1). The least direct gap is 2.11 eV, at a point near k = (0.26, 0.37, 1). Here k is in the reciprocal axes of the conventional cell."]}, "run_times": {"this_calculation": ["VASP, vdW-DF2 single point, 2 runs (7 atoms): 34 s (49 k-points, spin-polarised, light settings) and 76 s (200 k-points) on 16 vCPUs (AMD EPYC).", "The learned potential PET-OMat, finite-difference Hessian to precondition DFT's relaxation (7 atoms): 10 s on 4 vCPUs (AMD EPYC).", "VASP, vdW-DF2 relaxation (7 atoms, 49 k-points, 4 steps): 72 s on 16 vCPUs (AMD EPYC).", "VASP, vdW-DF2 single point with band energies (7 atoms, 100 k-points, bands at 112 k-points): 81 s on 16 vCPUs (Intel Xeon).", "Together these used 71 vCPU-minutes."]}}